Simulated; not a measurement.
{"formula": "Fe2Pd8As", "space_group": "C2/m", "property": "orbital make-up of the electronic states", "method": {"name": "r²SCAN, with Löwdin's projections of the states", "program": "our DFT code", "known_error": "In our tests on 61 crystals, our DFT code and VASP agreed within 0.05 eV on a centre and 1 point on a share nine times in ten, but another choice of orbitals often changes a share by 10 to 60% of itself, and typically moves a centre by 0.1 eV, or by 0.3 for an early metal's d and 0.7 for a metal's p."}, "notes": ["Our DFT code projects the states on free atoms' orbitals, made orthogonal by Löwdin's method, and our own script averages over energy, so counts and shares are approximate.", "A shell's centre is the mean energy of the middle 80% of its filled states, over all its element's atoms, and its marks are the means around their 10% and 90% points. Its count includes its share of the bonds, so a formally empty shell has one too.", "Energies are from the Fermi level, and states are counted down to −12 eV, or −17 for As 4s and As 4p. A shell may have gaps between its marks, so its centre is a mean and needn't be a level. Weight in a distant band can pull a mark far out, and the centre too.", "Densities of states are of both spins, and are converged to about 5%, except beside narrow peaks and in dips. Those at the Fermi level are averaged over about 0.1 eV, so beside a steep edge they take in its tail.", "The rest of the states lies in shells that aren't named, such as most elements' outer s, or in no orbital, as between the atoms. Most metals' empty p shells aren't projected on, so their neighbours' counts and shares take in part of that weight.", "The remaining notes are on the crystal's structure and ground state.", "r²SCAN puts the magnetic metals Cr, Fe and Co too low in energy beside many of their compounds, so one that has been made can seem unstable, most of all where that element is among its competing phases.", "r²SCAN can give a metal moments that are too large, or that the real one lacks, and can choose the wrong order."], "structure": {"cell": {"a": 13.809, "b": 4.082, "c": 5.888, "beta": 102.85}, "sites": [["Fe", "4i", 0.2836, 0, 0.3419], ["Pd", "4i", 0.097, 0, 0.4583], ["Pd", "4i", 0.1717, 0, 0.9278], ["Pd", "4i", 0.337, 0, 0.7718], ["Pd", "4i", 0.462, 0, 0.2459], ["As", "2a", 0, 0, 0]], "relaxed_in": "r²SCAN", "starting_structure": "a calculated one from the Alexandria database"}, "values": {"filled_shells": {"Fe 3d": {"electrons_per_atom": 6.3, "centre_eV": -4.06, "lower_mark_eV": -5.6, "upper_mark_eV": -1.3}, "Pd 4d": {"electrons_per_atom": 9.3, "centre_eV": -3.01, "lower_mark_eV": -5.2, "upper_mark_eV": -1.1}, "As 4s": {"electrons_per_atom": 1.7, "centre_eV": -11.76, "lower_mark_eV": -12.6, "upper_mark_eV": -3.3}, "As 4p": {"electrons_per_atom": 3.4, "centre_eV": -4.77, "lower_mark_eV": -6.5, "upper_mark_eV": -0.9}}, "states_at_the_fermi_level_per_eV_per_atom": 0.53, "mean_states_per_eV_per_atom_in_ranges_from_the_fermi_level": {"−1.5 to 0 eV": 0.96, "−0.3 to 0 eV": 0.5, "0 to 0.3 eV": 0.6, "0 to 1.5 eV": 0.73}, "shares_at_the_fermi_level_percent": {"Pd 4d": 44, "Fe 3d": 28, "As 4p": 8, "As 4s": 1, "the rest": 19}, "states_at_the_fermi_level_per_eV_per_atom_of_its_element": {"Fe 3d": 0.81, "Pd 4d": 0.32, "As 4s": 0.069, "As 4p": 0.49}}, "ground_state": {"method": "r²SCAN", "program": "our DFT code", "energy_above_hull_meV_per_atom": 64, "magnetic_order": "ferromagnetic"}, "notes_on_the_results": {"notes": ["Within 1.5 eV of the Fermi level the density of states, per eV and atom and averaged over about 0.1 eV, is highest (1.75) at −1.30 eV. Within 1.5 eV of the Fermi level it is lowest (0.43) at the upper end of that range."]}, "run_times": {"this_property": ["Our DFT code, r²SCAN single point with density of states (11 atoms, 486 k-points, 3,468-point k-mesh for the density of states, spin-polarised): 1.9 min on 16 vCPUs (AMD EPYC)."]}}